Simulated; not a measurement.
{"formula": "BaSrPt4Sn2", "space_group": "P-6m2", "property": "optical response and colour of a metal", "method": {"name": "r²SCAN", "program": "dft", "known_error": "In our tests on 21 metals, its reflectance near 633 nm missed the measured one by 4 percentage points in the median, but by 19 to 28 in copper, TiN and AuAl₂, and in an earlier test by 38 in VN."}, "notes": ["The spectrum is that of independent particles, without local fields or spin–orbit coupling. The free electrons' damping isn't calculated, but taken as 0.1 eV. The transitions between bands are smeared by 0.1 eV, and their lifetimes, which would smooth peaks and dips, are left out.", "A reflectance is a flat surface's at normal incidence, and the colour is that of its mirror reflection in daylight. They and ε are means over polarisations. The film is free-standing and has that mean ε, and the sunlight is AM1.5G. The sphere is far smaller than the wavelength, and a value for a range is a mean over photon energy.", "The lowest plasmon is taken as the first energy at which ε₁ rises through zero with an ε₂ under 2, or under 5 if that zero is sharp. The strongest peak of energy loss can lie far higher. Over 8 eV ε₁ often grazes zero, so the plasmon can be many eV wide, and another zero could have counted. Its energy hasn't been tested against measurement."], "values": {"unscreened_plasma_energy_of_free_electrons_eV": 5.71, "least_unscreened_plasma_energy_over_polarisations_eV": 1.65, "polarisation_of_plasmon_and_onset": "across c", "lowest_plasmon_eV": 11.33, "interband_onset_eV": null, "reflectance_percent": {"450 nm": 38, "550 nm": 52, "633 nm": 61, "650 nm": 63}, "permittivity_at_633_nm": {"ε1": -5.4, "ε2": 9.1}, "interband_ε2": {"0.5 eV": 32, "0.75 eV": 15, "1 eV": 6.9, "1.25 eV": 4.7, "1.5 eV": 5.3, "2 eV": 8.3, "3 eV": 5.5, "5 eV": 5.8}, "plasmonic_quality_−ε1/ε2_at_633_nm": 0.59, "colour_CIELAB": {"L*": 77, "a*": 2, "b*": 16, "C*": 16}, "sunlight_absorbed_by_an_opaque_piece_percent": 39, "daylight_through_a_10_nm_film_percent": 49, "width_of_hyperbolic_range_eV": 0.82, "absorption_of_a_small_sphere_in_water_um2_per_um3": {"400 to 700 nm": 31, "700 to 1350 nm": 3.0}, "mean_interband_ε2_from_800_to_2500_nm": 11}, "structure": {"cell": {"a": 4.593, "c": 10.91}, "sites": [["Ba", "1a", 0, 0, 0], ["Sr", "1d", "1/3", "2/3", 0.5], ["Pt", "2g", 0, 0, 0.3062], ["Pt", "2h", "1/3", "2/3", 0.2117], ["Sn", "2i", "2/3", "1/3", 0.2586]], "relaxed_in": "r²SCAN", "starting_structure": "a calculated one from the Open Quantum Materials Database"}, "ground_state": {"method": "r²SCAN", "program": "dft", "energy_above_hull_meV_per_atom": 101, "magnetic_order": "none"}, "notes_on_the_results": {"notes": ["The free electrons' plasma energy is 5.71 eV (6.9 across c and 1.6 along c). The plasmon is given for light polarised across c, where the crystal conducts best. That polarisation's ε₁ first rises through zero at 3.41 eV, but with an ε₂ of 5.3 that is too damped to count as a plasmon. The lowest zero that is sharp, or has little loss, is the plasmon at 11.33 eV.", "Up to 8 eV, the mean ε₂ of the transitions between bands has local peaks of 12 at 1.8 eV and 7.4 at 4.2 eV. For light polarised across c, the ε₂ of the transitions between bands is already over 1 at 0.3 eV, the lowest energy that is looked at, so no onset is given. A clear window, in which it stays under 1 just above the plasmon, is looked for only where the plasmon lies under 5 eV.", "At 633 nm, by axis, ε is −8.5 + 7.1i across c and 0.80 + 13i along c. Depending on the polarisation, it reflects 68% across c and 46% along c, a contrast of 23 points by the unrounded values.", "Between 0.5 and 5 eV, a small sphere of it in water absorbs with its most prominent peak at 3.36 eV, where its cross-section for each volume is 41 μm² per μm³ and ε is −0.25 + 5.4i for the polarisation that absorbs most. By 5 eV that cross-section has risen further, to 83. The sphere's plasmon needs ε₁ near −3.5 and a small ε₂.", "From 0.84 eV to 1.66 eV the crystal is hyperbolic: ε₁ is negative for one polarisation and positive for another, and in both larger in size than ε₂. The loss matters least at 1.04 eV, where ε is −49 + 13i across c and 7.5 + 1.9i along c. Its lower end is set by the positive ε₁, and just beyond it ε is 4.0 + 4.0i along c. Its upper end is set by the positive ε₁, and just beyond it ε is 19 + 20i along c."]}, "run_times": {"this_property": ["r²SCAN single point with independent-particle optics (8 atoms, 400 k-points, 148 bands, k·p interpolation between the k-points): 3.0 min on 4 vCPUs (Intel Xeon)."]}}